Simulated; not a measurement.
{"formula": "Y2Pd4In3", "space_group": "Cmce", "property": "electric field gradients and quadrupole couplings", "method": {"name": "r²SCAN", "program": "our DFT code", "known_error": "In our tests on 74 crystals, 83 quadrupole couplings of various elements lay typically 10% from the measured ones, and within 25% four times in five, though small ones can be far off."}, "notes": ["The gradients are for atoms at rest. Vzz is the tensor's principal value of largest size. A coupling is the size of eQVzz/h, for the isotope's tabulated quadrupole moment Q (Stone, IAEA, INDC(NDS)-0833, 2021). A site's number counts its element's sites in the structure's order.", "Spin–orbit coupling is left out, which can move the gradients at and beside In. In our tests it moved some heavy elements' by next to nothing, and Bi's in Bi₂Se₃ by over half."], "caution": "Some of these results are doubtful; see the notes after them.", "values": {"sites": {"Y": {"Vzz_1e21_V_per_m2": 6.3, "asymmetry": 0.1}, "Pd1": {"Vzz_1e21_V_per_m2": 11.2, "asymmetry": 0.18, "isotope": "105Pd", "quadrupole_coupling_size_MHz": 179, "highest_NQR_line_MHz": 53.5}, "Pd2": {"Vzz_1e21_V_per_m2": -3.0, "asymmetry": 0.67, "isotope": "105Pd", "quadrupole_coupling_size_MHz": 47.9, "highest_NQR_line_MHz": 13.4}, "In1": {"Vzz_1e21_V_per_m2": 7.77, "asymmetry": 0.99, "isotope": "115In", "quadrupole_coupling_size_MHz": 145, "highest_NQR_line_MHz": 22.1}, "In2": {"Vzz_1e21_V_per_m2": -6.4, "asymmetry": 0.33, "Vzz_axis": "along b (towards a neighbouring Pd)", "isotope": "115In", "quadrupole_coupling_size_MHz": 120, "highest_NQR_line_MHz": 19.7}}}, "structure": {"cell": {"a": 5.889, "b": 16.681, "c": 7.454}, "sites": [["Y", "8f", 0, 0.1025, 0.4147], ["Pd", "8e", 0.25, 0.4284, 0.25], ["Pd", "8f", 0, 0.1654, 0.0242], ["In", "4a", 0, 0, 0], ["In", "8e", 0.25, 0.2631, 0.25]], "relaxed_in": "r²SCAN", "starting_structure": "a guess, made by putting other elements into a known structure and scaling its cell"}, "ground_state": {"method": "r²SCAN", "program": "our DFT code", "energy_above_hull_meV_per_atom": 59, "magnetic_order": "none"}, "notes_on_the_results": {"notes": ["By Löwdin's projections, In1's p orbital along the axis of Vzz holds 0.82 electrons, and the two across it 0.86 each on average; In2's p orbital along the axis of Vzz holds 0.84 electrons, and the two across it 0.73 each on average. These counts move charge from anions to cations, so they compare only between sites with like neighbours, and to about 0.03 electron. In our tests an imbalance of under 0.2 electron followed the gradient poorly.", "The gradient at Pd1 and Pd2 is what is left of large parts that cancel. In our repeats of gradients over 0.3 × 10²¹ V/m² that passed our other checks, our DFT code's and VASP's sizes differed by over a quarter at 3 of 36 sites of Pd and 12 of 55 of Pt.", "At Y, Pd1 and Pd2, a coarser mesh of k-points may change the gradient by up to a quarter, or by 0.04 × 10²¹ V/m² where it is small.", "Where the asymmetry is near 1, Vzz's sign and axis say little."]}, "run_times": {"this_property": ["Our DFT code, r²SCAN single point with electric field gradients, 2 runs (18 atoms): 18 s (240 k-points) and 37 s (540 k-points) on 16 vCPUs.", "Our DFT code, r²SCAN single point (18 atoms, 240 k-points): 31 s on 16 vCPUs (Intel Xeon).", "Together these used 23 vCPU-minutes."]}}